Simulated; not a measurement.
{"step": "Si2Cl6* → SiCl2SiCl3* + Cl*", "covered_by": "iPr-dad*, 1 in the cell, or 0.6 a nm²", "abbreviations": {"iPr-dad": "1,4-diisopropyl-1,4-diazabutadiene, C8H16N2"}, "face": "CoSi(100)", "about": "Part of a network of reactions for the thermal atomic layer deposition of CoSi on itself. The slab was cut from the crystal at rev-vdW-DF2's lattice (a = 4.419 Å), and is 7.5 Å thick, with its lowest 50% of atoms held and Co and Si outermost. In rev-vdW-DF2 it had the lowest surface energy, by only 1 to 3%, of 29 endings of 6 low-index faces that aren't polar, each in its smallest cell, at chemical potentials midway between those of the film's equilibria with its two neighbouring solids. In rev-vdW-DF2's tests of this slab with Cl, CO and an adatom, a finer k-mesh than the energies' moved an energy of adsorption by up to 0.008 eV (0.5%), a wider cell (where the site was the same) by 0.005 eV (0.3%), and more held layers by 0.01 eV (0.7%), where the percentages are of those energies' mean size. The clean slab has no moment in rev-vdW-DF2, but r²SCAN+rVV10 has a magnetic state that is 20 meV an atom lower, which isn't used.", "method": "Plane-wave PAW DFT in our DFT code. rev-vdW-DF2 made the structures and vibrations, from starts that learned potentials proposed, and r²SCAN+rVV10, optB88-vdW and RPBE are single points on those structures. optB88-vdW is close kin to rev-vdW-DF2, so their agreement shows little. RPBE has no dispersion, so it binds large fragments too weakly, to the slab and to each other. A star marks what is adsorbed. Energies are electronic, with no zero-point energy unless they say so. PET-MAD ran with D3 dispersion. The slab is Co64Si64, with its lowest 64 atoms held, in a cell of 1.56 nm² by 25 Å, with a dipole correction. Its k-mesh is 2×2 shifted for structures and 2×2 shifted for energies, which are extrapolated from a Gaussian smearing of 0.2 eV. Each energy had a search for lower electronic states. rev-vdW-DF2's also tested for a magnet, and the other methods have spin only where it found one. In a bond or a structure the slab's atoms are marked (s) and the layer's (l), and z is from the slab's highest atom under the layer alone. Atoms count as bonded within 1.22 times the sum of their covalent radii plus 0.1 Å, and hollows of different stacking aren't told apart. Wavenumbers are with the slab held still, so by the reduced mass the stretch of a bond to one of its atoms is too low, by up to about half where that atom is much the lighter. The layer is held still too, so the stretch of a heavy atom's bond to one of its light atoms can be several times too low. The layer's copies are spectators, and whatever the equation names is added to them. Every structure has that same count, which stay whole on the slab but are arranged anew, and its energy is taken against the layer alone, as its own search arranged it, which needn't be the lowest way. What is added can squeeze the spectators into the rest of a small cell, which can cost more than on a wide face at this coverage. Only a metal atom that is added, bare or in a complex, may bond to spectators, and not if one of its ligands is their like. Any other bond to one counts as another species, and so as another step. Whether such a layer would form, or last at a process's temperature, isn't tested here. Each reactant and product is at its lowest found, in a cell of its own with the whole layer. But Si2Cl6* was sought by landing the free molecule, so a lower form may lie behind a barrier. A path may pass through such a form, and the values still count from the given one.", "the_layer_alone_in_rev-vdW-DF2": {"copies_by_their_bonds": {"C to 1 Co; C to 1 Co and 1 Si; N to 1 Co and 1 Si; N to 1 Si": 1}}, "search": "The learned potential PET-MAD began 18 scans and 40 guesses with the bonds half made, tried tops in 64 further arrangements of the spectators, and refined the lowest. DFT tried 4 of its lowest paths, and a lower one may exist. Moves between sites, of the spectators too, are taken to be faster than the step.", "known_errors": ["Against 15 barriers of small molecules on Ru, Rh, Ir and NiAl, derived from measurements (three are those of functionals that match molecular beams, one of them RPBE), the mean absolute error was 0.41 eV (46% of the mean size) in rev-vdW-DF2, 0.50 (55%) in r²SCAN+rVV10, 0.35 (39%) in optB88-vdW and 0.16 (18%) in RPBE. On average rev-vdW-DF2 put the 7 from the gas 0.56 eV (77%) too low, the 5 splittings on the surface 0.29 eV (31%) too low and the 3 recombinations 0.28 eV (22%) too high. In rev-vdW-DF2, 29 differences between them of over 0.2 eV (0.87 on average) were 58% off, and 86% had the right sign. So rev-vdW-DF2 missed our pass mark (0.2 eV and 25%, with differences under 50% off and 85% right in sign). RPBE met it. Trends between faces are barely tested. No measured case had a halogen, a precursor or a large ligand, or was on Mo or a silicide.", "That check is of clean faces. Among spectators only two values were checked, water's binding among O on Ru and CO's barrier to burning among O on Rh (with 0.44 of a layer, against the measured 0.5), and the mean absolute error was 0.18 eV (20% of the mean size) in rev-vdW-DF2, 0.33 (37%) in r²SCAN+rVV10, 0.18 (21%) in optB88-vdW and 0.27 (30%) in RPBE. These are too few for a pass.", "A lower arrangement may exist. A fragment that is no step's reactant has seldom had such a start.", "Of 161 random states and tops on covered faces, a search twice as long from another seed found one lower by over 0.1 eV for 29 (18%), by 1.12 eV at most, and only a higher one for 25. It found one for 1 of the 2 that had none.", "In 14 random cases with no spin in the narrower cells, VASP's r²SCAN+rVV10 gave the saddles' heights over their two ends within 0.008 eV of this program's on average (1.0% of their mean size), and 0.04 eV at worst."], "outcome": "On the lowest proposed path DFT found no saddle, and its start relaxed straight to the products. The top is no stationary point: DFT relaxed it with its reacting coordinates held where PET-MAD's path was highest, and with springs on any other bond within the adsorbate that was about to part.", "entrance": "PET-MAD pressed the molecule through the layer onto the slab and lifted it off in several ways, and DFT relaxed only the highest point of the lowest one or two, with the height of its centre held and springs that keep its bonds from stretching far, which can raise it. A point whose layer then moved by over 0.8 Å is passed over, so the easiest way in may be lower. It lay 6.9 Å from the slab, and at -0.14 eV against the free molecule in rev-vdW-DF2. So no clear barrier over the gas was seen, but the potential may hide one further in. The layer moved by up to 0.3 Å in that relaxation, so a point further in may lie higher.", "in_rev-vdW-DF2": {"apart": {"Si2Cl6*": "Si to 1 Co; Cl to 1 Co (×3)", "Cl*": "Cl to 1 Co"}, "along_the_path": {"top": {"eV_against_the_top_on_the_structures_mesh": 0.0, "parting_Si2–Cl4_Å": 2.77, "bonded": "Cl to 1 Co (×3); Si to 1 Co and 1 Si; Cl to 1 Co and 1 Si"}, "after": {"eV_against_the_top_on_the_structures_mesh": -0.75, "parting_Si2–Cl4_Å": 3.35, "bonded": "Cl to 1 Co and 1 Si (×2); Si to 2 Co and 3 Si; Cl to 1 Co"}}, "at_the_top": {"bonds_to_the_slab_Å": {"Cl1–Co(s)": [2.4], "Si2–Co(s)": [2.22], "Si2–Si(s)": [2.72], "Cl3–Co(s)": [2.51], "Cl4–Co(s)": [2.35], "Cl4–Si(s)": [2.65], "Cl7–Co(s)": [2.42]}, "own_bonds_Å": {"Cl1–Si2": 2.46, "Si2–Cl3": 2.17, "Si2–Si5": 2.44, "Si5–Cl6": 2.07, "Si5–Cl7": 2.15, "Si5–Cl8": 2.07}, "bader_charge_e": -0.86, "bader_charges_e": {"Cl1": -0.59, "Si2": 1.18, "Cl3": -0.67, "Cl4": -0.57, "Si5": 1.92, "Cl6": -0.72, "Cl7": -0.69, "Cl8": -0.73}, "work_function_eV": {"the_layer_alone": 3.91, "with_it": 4.32}, "wavenumbers_cm-1": "50i 33 53 60 69 91 102 104 118 126 139 141 166 178 179 190 192 205 238 336 409 442 520 533", "moment_of_the_cell_μB": {"the_layer_alone": 0.19, "with_it": 0}, "to_the_nearest_spectators_Å": ["Cl1–H(l) 2.74"], "structure_Å": "Cl1 0.00 0.00 2.12; Si2 -0.43 -2.35 1.51; Cl3 -2.38 -2.11 2.43; Cl4 -0.85 -5.01 2.11; Si5 1.45 -2.86 2.97; Cl6 1.00 -2.22 4.88; Cl7 3.19 -1.73 2.41; Cl8 2.27 -4.75 3.16; Co(s) 0.11 1.02 -0.06; Co(s) -0.45 -2.60 -0.70; Si(s) 1.22 -1.02 -0.20; Co(s) -3.00 -2.11 0.00; Si(s) -2.05 -4.27 -0.13; Co(s) 0.12 -5.21 -0.02; Co(s) 3.25 -2.08 0.01; H(l) 2.26 1.54 2.02"}}, "notes": ["Some of the clean face's values are from a cell of another width.", "Past the top further bonds part, to give SiCl3SiCl* + 2 Cl*, so the path doesn't end at the equation's products.", "Where a top lies below the reactants or the products, the barrier is only the rise to the higher of those.", "In RPBE the reactant lies above the free molecule at this structure, so barriers and rates from that state mean little there."], "doubts": ["Some of these results are doubtful; see the notes after them."], "notes_on_the_results": {"doubts": ["In rev-vdW-DF2 2 of 6 starts of Si2Cl6* didn't stay as they were. The lowest of those became SiCl2SiCl3* + Cl*, 0.06 eV below the given state, which may be short-lived.", "In rev-vdW-DF2 2 of 5 starts of Si2Cl6* on the clean face didn't stay as they were. The lowest of those became SiCl2SiCl3* + Cl*, 0.03 eV above the given state, which may be short-lived.", "Cl* has a moment, but r²SCAN+rVV10 would make the whole slab a magnet. So that method ran without spin, and its energy includes rev-vdW-DF2's change with spin, of -0.00 eV.", "The layer alone has a moment, but r²SCAN+rVV10 would make the whole slab a magnet. So that method ran without spin, and its energy includes rev-vdW-DF2's change with spin, of -0.00 eV."]}, "run_times": ["a search for a fragment's layers with the learned potential PET-MAD (284 atoms): 8,229 s on 16 vCPUs (AMD EPYC).", "anneals by molecular dynamics, and relaxations with a learned potential, and not DFT (154 atoms): 117 s on one shared H100.", "relaxations with a learned potential, and not DFT (154 atoms): 3 s on one shared H100.", "rev-vdW-DF2 relaxation of a slab in our DFT code, 5 runs (154 atoms): 309 to 691 s each on 16 vCPUs (AMD EPYC).", "rev-vdW-DF2 single point on a slab in our DFT code, with a search for lower electronic states, 4 runs (154 to 162 atoms): 78 to 3,207 s each on 16 vCPUs (AMD EPYC, Intel Xeon).", "a search for a fragment's poses with the learned potential PET-MAD (136 atoms): 1,127 s on 16 vCPUs (AMD EPYC).", "a search for a step's saddles with the learned potential PET-MAD, 2 runs (136 to 162 atoms): 977 to 2,702 s each on 16 vCPUs (Intel Xeon).", "a search for a fragment's poses among spectators with the learned potential PET-MAD (162 atoms): 1,737 s on 16 vCPUs (AMD EPYC).", "rev-vdW-DF2 search for a saddle and its ends in our DFT code, with the learned potential PET-MAD choosing the steps (162 atoms): 2,035 s on 16 vCPUs (AMD EPYC).", "r²SCAN+rVV10 single point on a slab in our DFT code, with a search for lower electronic states, 2 runs (154 to 162 atoms): 244 to 317 s each on 16 vCPUs (AMD EPYC, Intel Xeon).", "optB88-vdW single point on a slab in our DFT code, with a search for lower electronic states, 2 runs (154 to 162 atoms): 165 to 1,054 s each on 16 vCPUs (Intel Xeon).", "RPBE single point on a slab in our DFT code, with a search for lower electronic states, 2 runs (154 to 162 atoms): 160 to 1,480 s each on 16 vCPUs (Intel Xeon).", "rev-vdW-DF2 force constants of an adsorbate by finite differences in our DFT code, 2 runs (162 atoms): 633 to 1,351 s each on 16 vCPUs (AMD EPYC, Intel Xeon)."]}